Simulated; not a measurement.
{"series": "on α-cristobalite SiO₂(101) with 4.9 single silanols per nm²: first a precursor of Si binds at O–H and loses Cl as HCl; then H₂O replaces the grafted group's Cl with OH, releasing HCl; and in this step H₂O replaces the grafted group's Cl with OH, releasing HCl", "what_changes": "the rest of the precursor", "about": "These values are gathered from the members' own records, and the series may have further members that aren't given here. A pair of members is compared in the methods that have both. The methods disagree on it if two put it in opposite orders, each by more than any stated margin, and it's otherwise too close to tell if one is within that margin. Signs are counted likewise. A percentage is null where the mean size is within the margin. Agreement between methods doesn't show that they're right.", "quantities": [{"quantity": "the adsorption energy, in eV", "methods_and_checks": ["Plane-wave PAW DFT on slabs in VASP 6.6.1, with no zero-point terms. A learned potential proposed the structures, r²SCAN+rVV10 converged them, and any other method is a single point on those. This sort of step missed our check against measurements. Against 4 measured apparent activation energies, of silanes with silica's OH and of water with Al–CH₃, with zero-point terms added, r²SCAN+rVV10 was off by 0.27 eV on average (31% of their mean size), and too low in 2. On the same structures the error was 0.26 eV (30%) in HSE06-D3(BJ), 0.28 eV (33%) in rev-vdW-DF2, 0.48 eV (56%) in RPBE. Of 5 differences over 0.3 eV between those cases, r²SCAN+rVV10 had the right sign in 3, and was off by 0.45 eV (55%) on average. One reference was measured in supercritical CO₂, and one is our slope through two measured rates. No barrier of a metal precursor, or on a nitride, was checked. As a rough test of energies, one molecule's ligand exchanges in r²SCAN+rVV10 released this share of a whole cycle's measured heat, which includes the film's condensation: 72% for Al₂O₃. These checks, and any counts of repeated searches, are from calculations in our DFT code, another code. On our DFT code's structures for 81 cases, VASP's barriers and energies differed from that code's by a mean 0.016 eV in r²SCAN+rVV10 (1.4% of their mean size), by 0.009 eV or less in HSE06-D3(BJ) and RPBE (under 1%), and by 0.031 eV in rev-vdW-DF2 (3%). In the 38 quickest of 64 cases that were repeated whole, r²SCAN+rVV10's values differed by a median 0.013 eV (1%). But three of those searches ended with another path or site, and had values up to fourfold, or 1.5 eV, apart. RPBE has no dispersion term, so can put a state that dispersion binds, as it does a large adsorbed molecule, far too high. The methods' agreement is therefore also counted without it. A value “on a cluster” is a hybrid's on the slab, corrected to the named method on a cluster that is cut from it, and so isn't independent of that hybrid's."], "members": [{"member": "SiHCl₃", "note": "Its own record lists a doubt.", "r²SCAN+rVV10": -0.77, "CCSD(T) on a cluster": -0.75, "HSE06-D3(BJ)": -0.76, "rev-vdW-DF2": -0.72, "RPBE": -0.38, "ωB97M-V on a cluster": -0.75}, {"member": "Si₂Cl₆", "note": "Its own record lists a doubt.", "r²SCAN+rVV10": -0.78, "CCSD(T) on a cluster": -0.75, "HSE06-D3(BJ)": -0.75, "rev-vdW-DF2": -0.73, "RPBE": -0.43, "ωB97M-V on a cluster": -0.76}], "agreement": {"margin": 0.03, "all methods but CCSD(T) on a cluster and RPBE and ωB97M-V on a cluster": {"on_each_member's_sign": {"agree": 2, "disagree": 0}, "on_each_pair's_order": {"agree": 0, "disagree": 0, "too_close_to_tell": 1}}, "all methods": {"on_each_member's_sign": {"agree": 2, "disagree": 0}, "on_each_pair's_order": {"agree": 0, "disagree": 0, "too_close_to_tell": 1}}, "HSE06-D3(BJ) against r²SCAN+rVV10": {"on_each_member's_sign": {"agree": 2, "disagree": 0}, "on_each_pair's_order": {"agree": 0, "disagree": 0, "too_close_to_tell": 1}, "mean_difference": 0.02, "mean_absolute_difference_as_percent_of_the_mean_size": 2.6, "mean_absolute_difference_in_changes_between_members_as_percent_of_their_mean_size": null}, "rev-vdW-DF2 against r²SCAN+rVV10": {"on_each_member's_sign": {"agree": 2, "disagree": 0}, "on_each_pair's_order": {"agree": 0, "disagree": 0, "too_close_to_tell": 1}, "mean_difference": 0.05, "mean_absolute_difference_as_percent_of_the_mean_size": 6.5, "mean_absolute_difference_in_changes_between_members_as_percent_of_their_mean_size": null}, "CCSD(T) on a cluster against r²SCAN+rVV10": {"on_each_member's_sign": {"agree": 2, "disagree": 0}, "on_each_pair's_order": {"agree": 0, "disagree": 0, "too_close_to_tell": 1}, "mean_difference": 0.025, "mean_absolute_difference_as_percent_of_the_mean_size": 3.2, "mean_absolute_difference_in_changes_between_members_as_percent_of_their_mean_size": null}, "RPBE against r²SCAN+rVV10": {"on_each_member's_sign": {"agree": 2, "disagree": 0}, "on_each_pair's_order": {"agree": 0, "disagree": 0, "too_close_to_tell": 1}, "mean_difference": 0.37, "mean_absolute_difference_as_percent_of_the_mean_size": 47.7, "mean_absolute_difference_in_changes_between_members_as_percent_of_their_mean_size": null}, "ωB97M-V on a cluster against r²SCAN+rVV10": {"on_each_member's_sign": {"agree": 2, "disagree": 0}, "on_each_pair's_order": {"agree": 0, "disagree": 0, "too_close_to_tell": 1}, "mean_difference": 0.02, "mean_absolute_difference_as_percent_of_the_mean_size": 2.6, "mean_absolute_difference_in_changes_between_members_as_percent_of_their_mean_size": null}}}, {"quantity": "the reaction energy, in eV", "methods_and_checks": ["Plane-wave PAW DFT on slabs in VASP 6.6.1, with no zero-point terms. A learned potential proposed the structures, r²SCAN+rVV10 converged them, and any other method is a single point on those. This sort of step missed our check against measurements. Against 4 measured apparent activation energies, of silanes with silica's OH and of water with Al–CH₃, with zero-point terms added, r²SCAN+rVV10 was off by 0.27 eV on average (31% of their mean size), and too low in 2. On the same structures the error was 0.26 eV (30%) in HSE06-D3(BJ), 0.28 eV (33%) in rev-vdW-DF2, 0.48 eV (56%) in RPBE. Of 5 differences over 0.3 eV between those cases, r²SCAN+rVV10 had the right sign in 3, and was off by 0.45 eV (55%) on average. One reference was measured in supercritical CO₂, and one is our slope through two measured rates. No barrier of a metal precursor, or on a nitride, was checked. As a rough test of energies, one molecule's ligand exchanges in r²SCAN+rVV10 released this share of a whole cycle's measured heat, which includes the film's condensation: 72% for Al₂O₃. These checks, and any counts of repeated searches, are from calculations in our DFT code, another code. On our DFT code's structures for 81 cases, VASP's barriers and energies differed from that code's by a mean 0.016 eV in r²SCAN+rVV10 (1.4% of their mean size), by 0.009 eV or less in HSE06-D3(BJ) and RPBE (under 1%), and by 0.031 eV in rev-vdW-DF2 (3%). In the 38 quickest of 64 cases that were repeated whole, r²SCAN+rVV10's values differed by a median 0.013 eV (1%). But three of those searches ended with another path or site, and had values up to fourfold, or 1.5 eV, apart. RPBE has no dispersion term, so can put a state that dispersion binds, as it does a large adsorbed molecule, far too high. The methods' agreement is therefore also counted without it. A value “on a cluster” is a hybrid's on the slab, corrected to the named method on a cluster that is cut from it, and so isn't independent of that hybrid's."], "members": [{"member": "SiHCl₃", "note": "Its own record lists a doubt.", "r²SCAN+rVV10": -0.22, "HSE06-D3(BJ)": -0.16, "rev-vdW-DF2": -0.18, "RPBE": -0.05}, {"member": "Si₂Cl₆", "note": "Its own record lists a doubt.", "r²SCAN+rVV10": -0.16, "HSE06-D3(BJ)": -0.05, "rev-vdW-DF2": -0.1, "RPBE": -0.3}], "agreement": {"margin": 0.03, "all methods but RPBE": {"on_each_member's_sign": {"agree": 2, "disagree": 0}, "on_each_pair's_order": {"agree": 1, "disagree": 0}}, "all methods": {"on_each_member's_sign": {"agree": 2, "disagree": 0}, "on_each_pair's_order": {"agree": 0, "disagree": 1}}, "HSE06-D3(BJ) against r²SCAN+rVV10": {"on_each_member's_sign": {"agree": 2, "disagree": 0}, "on_each_pair's_order": {"agree": 1, "disagree": 0}, "mean_difference": 0.085, "mean_absolute_difference_as_percent_of_the_mean_size": 44.7, "mean_absolute_difference_in_changes_between_members_as_percent_of_their_mean_size": 83.3}, "rev-vdW-DF2 against r²SCAN+rVV10": {"on_each_member's_sign": {"agree": 2, "disagree": 0}, "on_each_pair's_order": {"agree": 1, "disagree": 0}, "mean_difference": 0.05, "mean_absolute_difference_as_percent_of_the_mean_size": 26.3, "mean_absolute_difference_in_changes_between_members_as_percent_of_their_mean_size": 33.3}, "RPBE against r²SCAN+rVV10": {"on_each_member's_sign": {"agree": 2, "disagree": 0}, "on_each_pair's_order": {"agree": 0, "disagree": 1}, "mean_difference": 0.015, "mean_absolute_difference_as_percent_of_the_mean_size": 81.6, "mean_absolute_difference_in_changes_between_members_as_percent_of_their_mean_size": 516.7}}}]}